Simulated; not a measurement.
{"formula": "CaCuAgGa2", "space_group": "I-4m2", "property": "optical response and colour of a metal", "method": {"name": "r²SCAN", "program": "dft", "known_error": "In our tests on 21 metals, its reflectance near 633 nm missed the measured one by 4 percentage points in the median, but by 19 to 28 in copper, TiN and AuAl₂, and in an earlier test by 38 in VN."}, "notes": ["The spectrum is that of independent particles, without local fields or spin–orbit coupling. The free electrons' damping isn't calculated, but taken as 0.1 eV. The transitions between bands are smeared by 0.1 eV, and their lifetimes, which would smooth peaks and dips, are left out.", "A reflectance is a flat surface's at normal incidence, and the colour is that of its mirror reflection in daylight. They and ε are means over polarisations. The film is free-standing and has that mean ε, and the sunlight is AM1.5G. The sphere is far smaller than the wavelength, and a value for a range is a mean over photon energy.", "r²SCAN puts the filled d bands of Cu and Ag too high, so any transitions from them begin too low, in a true metal by some tenths of an eV.", "The lowest plasmon is taken as the first energy at which ε₁ rises through zero with an ε₂ under 2, or under 5 if that zero is sharp. The strongest peak of energy loss can lie far higher. Over 8 eV ε₁ often grazes zero, so the plasmon can be many eV wide, and another zero could have counted. Its energy hasn't been tested against measurement."], "values": {"unscreened_plasma_energy_of_free_electrons_eV": 6.64, "least_unscreened_plasma_energy_over_polarisations_eV": 6.36, "polarisation_of_plasmon_and_onset": "along c", "lowest_plasmon_eV": 12.38, "interband_onset_eV": null, "reflectance_percent": {"450 nm": 57, "550 nm": 69, "633 nm": 73, "650 nm": 72}, "permittivity_at_633_nm": {"ε1": -13, "ε2": 11}, "interband_ε2": {"0.5 eV": 53, "0.75 eV": 21, "1 eV": 23, "1.25 eV": 16, "1.5 eV": 13, "2 eV": 9.8, "3 eV": 5.5, "5 eV": 6.4}, "plasmonic_quality_−ε1/ε2_at_633_nm": 1.2, "colour_CIELAB": {"L*": 86, "a*": -2, "b*": 11, "C*": 11}, "sunlight_absorbed_by_an_opaque_piece_percent": 28, "daylight_through_a_10_nm_film_percent": 39, "width_of_hyperbolic_range_eV": 0.0, "absorption_of_a_small_sphere_in_water_um2_per_um3": {"400 to 700 nm": 31, "700 to 1350 nm": 4.4}, "mean_interband_ε2_from_800_to_2500_nm": 22}, "structure": {"cell": {"a": 4.281, "c": 10.414}, "sites": [["Ca", "2a", 0, 0, 0], ["Cu", "2c", 0, 0.5, 0.25], ["Ag", "2d", 0, 0.5, 0.75], ["Ga", "4e", 0, 0, 0.3795]], "relaxed_in": "r²SCAN", "starting_structure": "a calculated one from the Alexandria database"}, "ground_state": {"method": "r²SCAN", "program": "dft", "energy_above_hull_meV_per_atom": 71, "magnetic_order": "none"}, "notes_on_the_results": {"notes": ["The free electrons' plasma energy is 6.64 eV (6.4 across c and 7.2 along c). The plasmon is given for light polarised along c, where the crystal conducts best. That polarisation's ε₁ first rises through zero at 3.86 eV, but with an ε₂ of 5.7 that is too damped to count as a plasmon. The lowest zero that is sharp, or has little loss, is the plasmon at 12.38 eV.", "Up to 8 eV, the mean ε₂ of the transitions between bands has a local peak of 8.2 at 4.1 eV. For light polarised along c, the ε₂ of the transitions between bands is already over 1 at 0.3 eV, the lowest energy that is looked at, so no onset is given. A clear window, in which it stays under 1 just above the plasmon, is looked for only where the plasmon lies under 5 eV.", "At 633 nm, by axis, ε is −11 + 13i across c and −18 + 7.6i along c. Depending on the polarisation, it reflects 67% across c and 84% along c, a contrast of 17 points.", "Between 0.5 and 5 eV, a small sphere of it in water absorbs with its most prominent peak at 2.86 eV, where its cross-section for each volume is 65 μm² per μm³ and ε is −3.5 + 2.9i for the polarisation that absorbs most. By 5 eV that cross-section has risen further, to 85. The sphere's plasmon needs ε₁ near −3.5 and a small ε₂.", "From 3.70 eV to 3.86 eV, ε₁ is negative for one polarisation and positive for another. But to count as hyperbolic it has to be larger in size than ε₂ in both, and no such range is 0.05 eV wide. Within that stretch it comes nearest at 3.75 eV, where ε is 0.57 + 5.6i across c and −0.59 + 5.3i along c."]}, "run_times": {"this_property": ["r²SCAN single point with independent-particle optics (5 atoms, 600 k-points, 73 bands, k·p interpolation between the k-points): 57 s on 4 vCPUs (AMD EPYC)."]}}